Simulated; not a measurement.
{"formula": "RbOsH2Cl8", "space_group": "P-1", "property": "electric field gradients and quadrupole couplings", "method": {"name": "r²SCAN+rVV10", "program": "dft", "known_error": "These runs use the DFT code's usual PAW data, as the ground state did."}, "notes": ["The gradients are for atoms at rest. Vzz is the tensor's principal value of largest size. A coupling is the size of eQVzz/h, for the isotope's tabulated quadrupole moment Q (Stone, IAEA, INDC(NDS)-0833, 2021). A site's number counts its element's sites in the structure's order.", "Spin–orbit coupling is left out, which can move the gradients at and beside Os. In our tests it moved some heavy elements' by next to nothing, and Bi's in Bi₂Se₃ by over half.", "We haven't compared a gradient at Os with measurement, so the known error doesn't cover it.", "The gradients are those of the magnetic state, whose order, uneven filling of the orbitals or slight distortion can give a site a gradient or an asymmetry that the structure's symmetry forbids. Where it makes a site's atoms differ, the largest is given. An NQR line leaves out the hyperfine field of that order, which would split it.", "Our tests had no ²H.", "The gradient at Os depends on how its open d shell is filled, which spin–orbit coupling, left out here, can change. In our tests on four salts of Fe with nearly degenerate d orbitals, the splittings were mostly 1.6 to 3 times too large.", "The remaining notes are on the crystal's structure and ground state.", "Without a U, the gap in r²SCAN+rVV10 of a compound with moments on an open d shell can be several times too narrow.", "With spin–orbit coupling a gap in r²SCAN+rVV10 is usually too narrow, so it needn't be nearer the real one than the gap without.", "The magnetic orders were compared without spin–orbit coupling, which is strong on Os, and can change which is lowest.", "r²SCAN+rVV10 can choose the wrong magnetic order, or give one to a crystal that really has none."], "caution": "Some of these results are doubtful; see the notes after them.", "structure": {"cell": {"a": 6.077, "b": 7.825, "c": 6.203, "alpha": 74.03, "beta": 81.41, "gamma": 82.26}, "sites": [["Rb", "1a", 0, 0, 0], ["Os", "1g", 0, 0.5, 0.5], ["H", "2i", 0.3892, 0.2775, 0.1823], ["Cl", "2i", 0.1071, 0.76, 0.5415], ["Cl", "2i", 0.2096, 0.5476, 0.1472], ["Cl", "2i", 0.3044, 0.3418, 0.6658], ["Cl", "2i", 0.4506, 0.1071, 0.2152]], "relaxed_in": "r²SCAN+rVV10", "starting_structure": "a calculated one from the Alexandria database"}, "values": {"sites": {"Rb": {"Vzz_1e21_V_per_m2": 1.26, "asymmetry": 0.85, "isotope": "87Rb", "quadrupole_coupling_size_MHz": 4.06, "highest_NQR_line_MHz": 2.26}, "Os": {"Vzz_1e21_V_per_m2": 6.24, "asymmetry": 0.97, "isotope": "189Os", "quadrupole_coupling_size_MHz": 130, "highest_NQR_line_MHz": 74.3}, "H": {"Vzz_1e21_V_per_m2": 2.14, "asymmetry": 0.01, "isotope": "2H", "quadrupole_coupling_size_MHz": 0.148, "highest_NQR_line_MHz": 0.111}, "Cl1": {"Vzz_1e21_V_per_m2": 18.9, "asymmetry": 0.13, "isotope": "35Cl", "quadrupole_coupling_size_MHz": 37.4, "highest_NQR_line_MHz": 18.7}, "Cl2": {"Vzz_1e21_V_per_m2": 18.9, "asymmetry": 0.24, "isotope": "35Cl", "quadrupole_coupling_size_MHz": 37.3, "highest_NQR_line_MHz": 18.8}, "Cl3": {"Vzz_1e21_V_per_m2": 18.1, "asymmetry": 0.1, "isotope": "35Cl", "quadrupole_coupling_size_MHz": 35.8, "highest_NQR_line_MHz": 17.9}, "Cl4": {"Vzz_1e21_V_per_m2": 28.9, "asymmetry": 0.1, "isotope": "35Cl", "quadrupole_coupling_size_MHz": 57.1, "highest_NQR_line_MHz": 28.6}}}, "ground_state": {"method": "r²SCAN+rVV10", "program": "dft", "energy_above_hull_meV_per_atom": 10, "magnetic_order": "antiferromagnetic"}, "notes_on_the_results": {"notes": ["By Löwdin's projections in the DFT code, Os's d orbitals hold 6.14 electrons, and dxy + dx²−y² − (dxz + dyz)/2 − dz² is +0.02, with z along the axis of Vzz. These counts move charge from anions to cations, so they compare only between sites with like neighbours, and to about 0.03 electron. A positive imbalance makes Vzz more positive, but uneven p orbitals, which aren't counted, often outweigh it.", "Where the asymmetry is near 1, Vzz's sign and axis say little.", "The remaining notes are on the crystal's structure and ground state.", "The crystal's relaxation moved far from the starting structure.", "The crystal's strongest bonds, judged by their lengths, formed layers before its relaxation, and now form a three-dimensional network."]}, "run_times": {"this_property": ["r²SCAN+rVV10 single point with electric field gradients (24 atoms, 72 k-points, spin-polarised): 29 s on 16 vCPUs (Intel Xeon).", "r²SCAN+rVV10 single point (24 atoms, 72 k-points, spin-polarised): 52 s on 16 vCPUs (Intel Xeon).", "Together these used 22 vCPU-minutes."]}}